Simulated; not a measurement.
{"formula": "ZrAu6Zn", "space_group": "C2/m", "property": "orbital make-up of the electronic states", "method": {"name": "r²SCAN, with Löwdin's projections of the states", "program": "our DFT code", "known_error": "In our tests on 61 crystals, our DFT code and VASP agreed within 0.05 eV on a centre and 1 point on a share nine times in ten, but another choice of orbitals often changes a share by 10 to 60% of itself, and typically moves a centre by 0.1 eV, or by 0.3 for an early metal's d and 0.7 for a metal's p."}, "notes": ["Our DFT code projects the states on free atoms' orbitals, made orthogonal by Löwdin's method, and our own script averages over energy, so counts and shares are approximate.", "A shell's centre is the mean energy of the middle 80% of its filled states, over all its element's atoms, and its marks are the means around their 10% and 90% points. Its count includes its share of the bonds, so a formally empty shell has one too.", "In our tests against measurement (in arXiv:1505.05245 and arXiv:2007.11150), r²SCAN put the d states of Zn and Cd 1.6 to 3.2 eV too high.", "Energies are from the Fermi level, and states are counted down to −12 eV, or −17 for Zr 4d and Zn 3d. A shell may have gaps between its marks, so its centre is a mean and needn't be a level. Weight in a distant band can pull a mark far out, and the centre too.", "Densities of states are of both spins, and are converged to about 5%, except beside narrow peaks and in dips. Those at the Fermi level are averaged over about 0.1 eV, so beside a steep edge they take in its tail.", "These states are calculated without spin–orbit coupling, which would split Au 5d."], "caution": "Some of these results are doubtful; see the notes after them.", "structure": {"cell": {"a": 9.181, "b": 4.214, "c": 7.994, "beta": 115.13}, "sites": [["Zr", "2a", 0, 0, 0], ["Au", "4i", 0.2356, 0, 0.3755], ["Au", "4i", 0.2536, 0, 0.8713], ["Au", "4i", 0.4924, 0, 0.2576], ["Zn", "2c", 0, 0, 0.5]], "relaxed_in": "r²SCAN", "starting_structure": "a calculated one from the Alexandria database"}, "values": {"filled_shells": {"Zr 4d": {"electrons_per_atom": 3.1, "centre_eV": -3.13, "lower_mark_eV": -6.7, "upper_mark_eV": -0.3}, "Au 5d": {"electrons_per_atom": 9.7, "centre_eV": -4.84, "lower_mark_eV": -6.6, "upper_mark_eV": -3.0}, "Zn 3d": {"electrons_per_atom": 10.0, "centre_eV": -7.66, "lower_mark_eV": -7.9, "upper_mark_eV": -6.6}}, "states_at_the_fermi_level_per_eV_per_atom": 0.33, "mean_states_per_eV_per_atom_in_ranges_from_the_fermi_level": {"−1.5 to 0 eV": 0.35, "−0.3 to 0 eV": 0.43, "0 to 0.3 eV": 0.28, "0 to 1.5 eV": 0.38}, "shares_at_the_fermi_level_percent": {"Zr 4d": 35, "Au 5d": 19, "the rest": 46}, "states_at_the_fermi_level_per_eV_per_atom_of_its_element": {"Zr 4d": 0.94, "Au 5d": 0.083, "Zn 3d": 0.004}}, "ground_state": {"method": "r²SCAN", "program": "our DFT code", "energy_above_hull_meV_per_atom": 45, "magnetic_order": "none"}, "notes_on_the_results": {"notes": ["Within 1.5 eV of the Fermi level the density of states, per eV and atom and averaged over about 0.1 eV, is highest (0.71) at the upper end of that range. Within 1.5 eV of the Fermi level it is lowest (0.25) at −1.25 eV.", "The rest of the states lies in shells that aren't named, such as most elements' outer s, or in no orbital, as between the atoms. At the Fermi level it is so large that the named shells are a poor description. Most metals' empty p shells aren't projected on, so their neighbours' counts and shares take in part of that weight."]}, "run_times": {"this_property": ["Our DFT code, r²SCAN single point with density of states (8 atoms, 10×10×10 k-mesh, 18×18×18 k-mesh for the density of states): 73 s on 16 vCPUs (AMD EPYC)."]}}